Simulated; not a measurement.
{"series": "surface segregation, as the dopant changes (its sublattice: cation sites; crystal: InSb; face: (110); cover: none)", "what_changes": "the dopant", "about": "These values are gathered from the members' own records, and the series may have further members that aren't given here. A pair of members is compared in the methods that have both. The methods disagree on it if two put it in opposite orders, each by more than any stated margin, and it's otherwise too close to tell if one is within that margin. Signs are counted likewise. A percentage is null where the mean size is within the margin. Agreement between methods doesn't show that they're right.", "quantities": [{"quantity": "the segregation energy from a deep layer to the lowest site in the outermost layer of the atoms that it replaces, with any cover left in place, in eV", "methods_and_checks": ["Plane-wave PAW DFT on slabs in the DFT code, with no zero-point terms. The structures were relaxed with r²SCAN+rVV10, and any other method is a single point on those. This sort of step missed our check against measurements. Against 6 measured segregation enthalpies on Si(001) and Ge(001), r²SCAN+rVV10 was off by 0.29 eV on average (53% of their mean size), and too low in 4. On the same structures the error was 0.30 eV (53%) in HSE06-D3(BJ), 0.26 eV (47%) in rev-vdW-DF2, 0.28 eV (51%) in RPBE. Of 9 differences over 0.3 eV between those cases, r²SCAN+rVV10 had the right sign in 8, and was off by 0.39 eV (72%) on average. The references are all one laboratory's, from growth that may not have reached equilibrium, and no compound was checked. RPBE has no dispersion term, so can put a state that dispersion binds, as it does a large adsorbed molecule, far too high. The methods' agreement is therefore also counted without it. "], "members": [{"member": "Al", "r²SCAN+rVV10": 0.25, "HSE06-D3(BJ)": 0.25, "rev-vdW-DF2": 0.27, "RPBE": 0.3, "ωB97M-V": 0.23}, {"member": "Be", "note": "The program warned of one of its states in HSE06-D3(BJ).", "r²SCAN+rVV10": 0.3, "HSE06-D3(BJ)": 0.29, "rev-vdW-DF2": 0.45, "RPBE": 0.45}, {"member": "Ga", "r²SCAN+rVV10": 0.06, "HSE06-D3(BJ)": 0.05, "rev-vdW-DF2": 0.07, "RPBE": 0.07, "ωB97M-V": 0.0}, {"member": "Ge", "r²SCAN+rVV10": -0.37, "HSE06-D3(BJ)": -0.45, "rev-vdW-DF2": -0.18, "RPBE": -0.2}, {"member": "Mg", "note": "The program warned of one of its states in HSE06-D3(BJ).", "r²SCAN+rVV10": 0.09, "HSE06-D3(BJ)": -0.09, "rev-vdW-DF2": 0.28, "RPBE": 0.31}, {"member": "Si", "note": "On a finer k-mesh, r²SCAN+rVV10 gives -0.4 eV.", "r²SCAN+rVV10": -0.5, "HSE06-D3(BJ)": -0.61, "rev-vdW-DF2": -0.23, "RPBE": -0.25}, {"member": "Sn", "note": "On a finer k-mesh, r²SCAN+rVV10 gives -0.48 eV.", "r²SCAN+rVV10": -0.54, "HSE06-D3(BJ)": -0.64, "rev-vdW-DF2": -0.33, "RPBE": -0.31}, {"member": "Zn", "note": "The program warned of one of its states in HSE06-D3(BJ).", "r²SCAN+rVV10": 0.06, "HSE06-D3(BJ)": -0.11, "rev-vdW-DF2": 0.22, "RPBE": 0.19}], "agreement": {"margin": 0.03, "all methods but RPBE": {"on_each_member's_sign": {"agree": 5, "disagree": 2, "too_close_to_tell": 1}, "on_each_pair's_order": {"agree": 23, "disagree": 2, "too_close_to_tell": 3}}, "all methods": {"on_each_member's_sign": {"agree": 5, "disagree": 2, "too_close_to_tell": 1}, "on_each_pair's_order": {"agree": 23, "disagree": 2, "too_close_to_tell": 3}}, "HSE06-D3(BJ) against r²SCAN+rVV10": {"on_each_member's_sign": {"agree": 6, "disagree": 2}, "on_each_pair's_order": {"agree": 24, "disagree": 0, "too_close_to_tell": 4}, "mean_difference": -0.0825, "mean_absolute_difference_as_percent_of_the_mean_size": 30.4, "mean_absolute_difference_in_changes_between_members_as_percent_of_their_mean_size": 21.6}, "rev-vdW-DF2 against r²SCAN+rVV10": {"on_each_member's_sign": {"agree": 8, "disagree": 0}, "on_each_pair's_order": {"agree": 24, "disagree": 0, "too_close_to_tell": 4}, "mean_difference": 0.15, "mean_absolute_difference_as_percent_of_the_mean_size": 55.3, "mean_absolute_difference_in_changes_between_members_as_percent_of_their_mean_size": 26.5}, "ωB97M-V against r²SCAN+rVV10": {"on_each_member's_sign": {"agree": 1, "disagree": 0, "too_close_to_tell": 1}, "on_each_pair's_order": {"agree": 1, "disagree": 0}, "mean_difference": -0.04, "mean_absolute_difference_as_percent_of_the_mean_size": 25.8, "mean_absolute_difference_in_changes_between_members_as_percent_of_their_mean_size": 21.1}, "RPBE against r²SCAN+rVV10": {"on_each_member's_sign": {"agree": 8, "disagree": 0}, "on_each_pair's_order": {"agree": 24, "disagree": 0, "too_close_to_tell": 4}, "mean_difference": 0.151, "mean_absolute_difference_as_percent_of_the_mean_size": 55.8, "mean_absolute_difference_in_changes_between_members_as_percent_of_their_mean_size": 26.1}}}, {"quantity": "the segregation energy from a deep layer to the lowest site in the second outermost layer of the atoms that it replaces, with any cover left in place, in eV", "methods_and_checks": ["Plane-wave PAW DFT on slabs in the DFT code, with no zero-point terms. The structures were relaxed with r²SCAN+rVV10, and any other method is a single point on those. This sort of step missed our check against measurements. Against 6 measured segregation enthalpies on Si(001) and Ge(001), r²SCAN+rVV10 was off by 0.29 eV on average (53% of their mean size), and too low in 4. On the same structures the error was 0.30 eV (53%) in HSE06-D3(BJ), 0.26 eV (47%) in rev-vdW-DF2, 0.28 eV (51%) in RPBE. Of 9 differences over 0.3 eV between those cases, r²SCAN+rVV10 had the right sign in 8, and was off by 0.39 eV (72%) on average. The references are all one laboratory's, from growth that may not have reached equilibrium, and no compound was checked. RPBE has no dispersion term, so can put a state that dispersion binds, as it does a large adsorbed molecule, far too high. The methods' agreement is therefore also counted without it. "], "members": [{"member": "Al", "r²SCAN+rVV10": 0.0, "HSE06-D3(BJ)": -0.03, "rev-vdW-DF2": 0.02, "RPBE": 0.02, "ωB97M-V": -0.02}, {"member": "Be", "note": "The program warned of one of its states in HSE06-D3(BJ).", "r²SCAN+rVV10": 0.13, "HSE06-D3(BJ)": 0.09, "rev-vdW-DF2": 0.15, "RPBE": 0.16}, {"member": "Ga", "r²SCAN+rVV10": 0.0, "HSE06-D3(BJ)": -0.01, "rev-vdW-DF2": 0.02, "RPBE": 0.03, "ωB97M-V": -0.01}, {"member": "Ge", "note": "The program warned of one of its states in RPBE.", "r²SCAN+rVV10": -0.12, "HSE06-D3(BJ)": -0.17, "rev-vdW-DF2": -0.08, "RPBE": -0.02}, {"member": "Mg", "note": "The program warned of one of its states in HSE06-D3(BJ).", "r²SCAN+rVV10": 0.03, "HSE06-D3(BJ)": 0.01, "rev-vdW-DF2": 0.04, "RPBE": 0.02}, {"member": "Si", "note": "On a finer k-mesh, r²SCAN+rVV10 gives -0.23 eV.", "r²SCAN+rVV10": -0.21, "HSE06-D3(BJ)": -0.29, "rev-vdW-DF2": -0.12, "RPBE": -0.04}, {"member": "Sn", "r²SCAN+rVV10": -0.1, "HSE06-D3(BJ)": -0.15, "rev-vdW-DF2": -0.04, "RPBE": 0.0}, {"member": "Zn", "note": "The program warned of one of its states in HSE06-D3(BJ).", "r²SCAN+rVV10": 0.11, "HSE06-D3(BJ)": 0.1, "rev-vdW-DF2": 0.12, "RPBE": 0.12}], "agreement": {"margin": 0.03, "all methods but RPBE": {"on_each_member's_sign": {"agree": 5, "disagree": 0, "too_close_to_tell": 3}, "on_each_pair's_order": {"agree": 23, "disagree": 0, "too_close_to_tell": 5}}, "all methods": {"on_each_member's_sign": {"agree": 3, "disagree": 0, "too_close_to_tell": 5}, "on_each_pair's_order": {"agree": 19, "disagree": 0, "too_close_to_tell": 9}}, "HSE06-D3(BJ) against r²SCAN+rVV10": {"on_each_member's_sign": {"agree": 5, "disagree": 0, "too_close_to_tell": 3}, "on_each_pair's_order": {"agree": 23, "disagree": 0, "too_close_to_tell": 5}, "mean_difference": -0.0362, "mean_absolute_difference_as_percent_of_the_mean_size": 41.4, "mean_absolute_difference_in_changes_between_members_as_percent_of_their_mean_size": 20.2}, "rev-vdW-DF2 against r²SCAN+rVV10": {"on_each_member's_sign": {"agree": 5, "disagree": 0, "too_close_to_tell": 3}, "on_each_pair's_order": {"agree": 23, "disagree": 0, "too_close_to_tell": 5}, "mean_difference": 0.0337, "mean_absolute_difference_as_percent_of_the_mean_size": 38.6, "mean_absolute_difference_in_changes_between_members_as_percent_of_their_mean_size": 22.2}, "ωB97M-V against r²SCAN+rVV10": {"on_each_member's_sign": {"agree": 0, "disagree": 0, "too_close_to_tell": 2}, "on_each_pair's_order": {"agree": 0, "disagree": 0, "too_close_to_tell": 1}, "mean_difference": -0.015, "mean_absolute_difference_as_percent_of_the_mean_size": null, "mean_absolute_difference_in_changes_between_members_as_percent_of_their_mean_size": null}, "RPBE against r²SCAN+rVV10": {"on_each_member's_sign": {"agree": 3, "disagree": 0, "too_close_to_tell": 5}, "on_each_pair's_order": {"agree": 19, "disagree": 0, "too_close_to_tell": 9}, "mean_difference": 0.0562, "mean_absolute_difference_as_percent_of_the_mean_size": 67.1, "mean_absolute_difference_in_changes_between_members_as_percent_of_their_mean_size": 49.7}}}]}